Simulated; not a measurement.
{"formula": "Sr2LaN2", "space_group": "R-3m", "property": "relaxed structure and formation energy", "method": {"name": "r²SCAN+rVV10", "program": "dft", "known_error": "On layered crystals in our tests, it missed measured formation enthalpies by 0.08 eV per atom and volumes by 1.9% on average. Its competing phases and elements may have used any of our builds. Put on one zero, their energies agreed within 0.13 meV per atom in nine of ten, but about one magnetic run in fifty ended in another state."}, "notes": ["A learned potential took the relaxation's first steps, and DFT finished it. No distortion of lower symmetry was looked for, except any that an order of spins or orbitals brings, so the crystal may be unstable against one.", "The hull is built from a list of measured and predicted phases of these elements, in the same method. Most of those were relaxed by a learned potential and then loosely by DFT, which in a few left the potential's cell as it was.", "The states at the Fermi level are averaged over about 0.1 eV.", "Our list of phases has no other structure of this formula, so none was compared."], "values": {"formation_energy_eV_per_atom": -1.06, "energy_above_hull_meV_per_atom": 12, "cohesive_energy_eV_per_atom": 4.6, "band_gap_eV": 0.0, "states_at_fermi_level_per_eV_per_atom": 0.17, "unenhanced_sommerfeld_coefficient_mJ_per_K2_per_mol_of_atoms": 0.4, "density_g_per_cm3": 4.59, "volume_Å3_per_atom": 24.77, "magnetic_order": "none", "dimensions_of_bonding": 2, "is_polar": false, "nearest_neighbours_Å": {"Sr–N": 2.58, "La–N": 2.65}, "neighbours": {"Sr": "3 N at 2.58 Å [SrN₃, with angles of 94°]", "La": "6 N at 2.65 Å, 6 Sr at 3.62 Å and 6 La at 3.78 Å [LaN₆ octahedron]", "N": "3 Sr at 2.58 Å and 3 La at 2.65 Å"}, "shortest_distances_of_other_pairs_Å": {"Sr–Sr": 3.78}, "lowest_mixture_of_other_formulas": [{"formula": "Sr2N", "space_group": "R-3m", "share_of_atoms": 0.6, "formation_energy_eV_per_atom": -0.724, "structure_is_from": "the Materials Project"}, {"formula": "LaN", "space_group": "I4mm", "share_of_atoms": 0.4, "formation_energy_eV_per_atom": -1.593, "structure_is_from": "our own calculations"}], "energy_above_that_mixture_meV_per_atom": 12}, "structure": {"cell": {"a": 3.778, "c": 30.06}, "sites": [["Sr", "6c", 0, 0, 0.2372], ["La", "3a", 0, 0, 0], ["N", "6c", 0, 0, 0.3835]], "relaxed_in": "r²SCAN+rVV10", "before_relaxation": {"source": "a calculated one from the Alexandria database", "space_group": "R-3m", "cell": {"a": 3.804, "c": 30.165}, "sites": [["Sr", "6c", 0, 0, 0.2371], ["La", "3a", 0, 0, 0], ["N", "6c", 0, 0, 0.3832]]}}, "notes_on_the_results": {"notes": ["Through its 3 N, Sr shares edges with 3 La, and corners with 6 Sr (Sr–N–Sr 94°) and 3 La. Through its 6 N, La shares edges with 6 Sr and 6 La, and corners with 6 Sr.", "The strongest bonds, judged by their lengths, form layers, and the shortest contact between those is Sr–Sr at 4.77 Å.", "The formation energy is relative to fcc Sr (ferromagnetic in r²SCAN+rVV10, unlike the real metal; the moments lower that metal by about 8 meV per Sr atom), double hcp La and N₂ molecules.", "The LaN in the mixture lies 10 meV per atom below a measured form, which is in space group Fm-3m (COD 1537959).", "The relaxed crystal is itself among the listed phases, one from Alexandria.", "No lower state came from starting with parallel spins."]}, "run_times": {"relaxation_and_ground_state": ["The learned potential PET-MAD, first guess at the structure, which DFT may not use (5 atoms): 16 s on 4 vCPUs (AMD EPYC).", "r²SCAN+rVV10 single point, 4 runs (5 atoms): from 5 s (100 k-points, spin-polarised) to 9 s (338 k-points, spin-polarised, light settings) on 4 vCPUs, summing to 26 s.", "r²SCAN+rVV10 relaxation, 2 runs (5 atoms): 11 s (432 k-points, 6 steps) and 12 s (784 k-points, 4 steps) on 16 vCPUs (AMD EPYC).", "r²SCAN+rVV10 single point with band energies (5 atoms, 432 k-points, bands at 208 k-points): 8 s on 16 vCPUs (AMD EPYC).", "Together these used 11 vCPU-minutes."]}}